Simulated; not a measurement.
{"series": "Core levels after adsorption of the compounds MMe3 on Ir(111), with a quarter layer of O in fcc hollows (2×2)", "what_changes": "the central atom M", "about": "These values are gathered from the members' own records, and the series may have further members that aren't given here. A pair of members is compared in the methods that have both. The methods disagree on it if two put it in opposite orders, each by more than any stated margin, and it's otherwise too close to tell if one is within that margin. Signs are counted likewise. A percentage is null where the mean size is within the margin. Agreement between methods doesn't show that they're right.", "quantities": [{"quantity": "shift of the named atom's line from the free molecule's, in eV", "methods_and_checks": ["Plane-wave PAW DFT in VASP 6.6.1, as the difference of total energies with and without a core hole, corrected on a surface for the hole's periodic images. Each functional takes the same structure, which r²SCAN+rVV10 in our DFT code relaxed, mostly from a learned potential's proposal. Each element's binding energies are tied to one measured line, so the functionals' agreement on their size shows little, and it's their changes between members that test them. The runs have a frozen core, and on our test molecules r²SCAN's 2p shifts of Al, Si, P and S were on average 6 to 7% larger than all-electron PySCF's, by up to 0.6 eV, and some metals' were off by as large a share or more. A small shift whose initial- and final-state parts nearly cancel can be off by a larger one. A member with unlike atoms of an element gives the sort that its note names. Unless the quantity names an element, that atom can be of another element from one member to the next, as the one that binds comes first. Outside metals each face has its own zero, its vacuum level, so a change of binding energy between faces includes that of their potentials, and spectra wouldn't show it as it stands. Members can differ in their site and coverage, and their own records have the known errors."], "members": [{"member": "BMe3", "note": "1s of B in BMe3, bonded to 3 C, and to O of the surface; counted from free BMe3's B bonded to 3 C; its sort is unchecked against measurements", "r²SCAN": -2.69, "RPBE": -2.76, "PBEsol": -2.62}, {"member": "InMe3", "note": "3d5/2 of In in InMe3, bonded to 3 C, and to 3 Ir of the surface; counted from free InMe3's In bonded to 3 C; its sort is unchecked against measurements", "r²SCAN": -2.25, "RPBE": -2.33, "PBEsol": -2.18}], "agreement": {"margin": 0.1, "all methods": {"on_each_member's_sign": {"agree": 2, "disagree": 0}, "on_each_pair's_order": {"agree": 1, "disagree": 0}}, "RPBE against r²SCAN": {"on_each_member's_sign": {"agree": 2, "disagree": 0}, "on_each_pair's_order": {"agree": 1, "disagree": 0}, "mean_difference": -0.075, "mean_absolute_difference_as_percent_of_the_mean_size": 3.0, "mean_absolute_difference_in_changes_between_members_as_percent_of_their_mean_size": 2.3}, "PBEsol against r²SCAN": {"on_each_member's_sign": {"agree": 2, "disagree": 0}, "on_each_pair's_order": {"agree": 1, "disagree": 0}, "mean_difference": 0.07, "mean_absolute_difference_as_percent_of_the_mean_size": 2.8, "mean_absolute_difference_in_changes_between_members_as_percent_of_their_mean_size": 0.0}}}, {"quantity": "C 1s binding energy from the Fermi level, in eV", "methods_and_checks": ["Plane-wave PAW DFT in VASP 6.6.1, as the difference of total energies with and without a core hole, corrected on a surface for the hole's periodic images. Each functional takes the same structure, which r²SCAN+rVV10 in our DFT code relaxed, mostly from a learned potential's proposal. Each element's binding energies are tied to one measured line, so the functionals' agreement on their size shows little, and it's their changes between members that test them. The runs have a frozen core, and on our test molecules r²SCAN's 2p shifts of Al, Si, P and S were on average 6 to 7% larger than all-electron PySCF's, by up to 0.6 eV, and some metals' were off by as large a share or more. A small shift whose initial- and final-state parts nearly cancel can be off by a larger one. A member with unlike atoms of an element gives the sort that its note names. Unless the quantity names an element, that atom can be of another element from one member to the next, as the one that binds comes first. Outside metals each face has its own zero, its vacuum level, so a change of binding energy between faces includes that of their potentials, and spectra wouldn't show it as it stands. Members can differ in their site and coverage, and their own records have the known errors."], "members": [{"member": "BMe3", "note": "1s of C in BMe3, bonded to 3 H and B; its sort is unchecked against measurements", "r²SCAN": 281.87, "RPBE": 282.04, "PBEsol": 281.95}, {"member": "InMe3", "note": "1s of C in InMe3, bonded to 3 H and In; its sort is unchecked against measurements", "r²SCAN": 281.88, "RPBE": 282.03, "PBEsol": 282.05}], "agreement": {"margin": 0.1, "all methods": {"on_each_member's_sign": {"agree": 2, "disagree": 0}, "on_each_pair's_order": {"agree": 0, "disagree": 0, "too_close_to_tell": 1}}, "RPBE against r²SCAN": {"on_each_member's_sign": {"agree": 2, "disagree": 0}, "on_each_pair's_order": {"agree": 0, "disagree": 0, "too_close_to_tell": 1}, "mean_difference": 0.16, "mean_absolute_difference_as_percent_of_the_mean_size": 0.1, "mean_absolute_difference_in_changes_between_members_as_percent_of_their_mean_size": null}, "PBEsol against r²SCAN": {"on_each_member's_sign": {"agree": 2, "disagree": 0}, "on_each_pair's_order": {"agree": 0, "disagree": 0, "too_close_to_tell": 1}, "mean_difference": 0.125, "mean_absolute_difference_as_percent_of_the_mean_size": 0.0, "mean_absolute_difference_in_changes_between_members_as_percent_of_their_mean_size": null}}}]}